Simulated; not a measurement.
{"formula": "MgPd14As", "space_group": "Amm2", "property": "relaxed structure and formation energy", "method": {"name": "r²SCAN", "program": "dft", "known_error": "On alloys and other crystals with few anions or none in our tests, it missed measured formation enthalpies by 0.05 eV per atom and volumes by 1.5% on average. Its competing phases and elements may have used any of our builds. Put on one zero, their energies agreed within 0.13 meV per atom in nine of ten, but about one magnetic run in fifty ended in another state."}, "notes": ["The hull is built from a list of measured and predicted phases of these elements, in the same method. Most of those were relaxed by a learned potential and then loosely by DFT, which in a few left the potential's cell as it was.", "In our tests the cohesive energies of 22 transition metals missed by 0.4 eV per atom on average, and a compound carries its elements' errors in proportion.", "The states at the Fermi level are averaged over about 0.1 eV.", "A label such as Pd1 counts that element's sites, in the structure's order.", "The formation energy is relative to hcp Mg, fcc Pd (ferromagnetic in r²SCAN, unlike the real metal; the moments lower that metal by about 10 meV per Pd atom) and black As (not its usual form).", "Our list of phases has no other structure of this formula, so none was compared."], "values": {"formation_energy_eV_per_atom": -0.17, "energy_above_hull_meV_per_atom": 64, "cohesive_energy_eV_per_atom": 4.04, "band_gap_eV": 0.0, "states_at_fermi_level_per_eV_per_atom": 1.08, "unenhanced_sommerfeld_coefficient_mJ_per_K2_per_mol_of_atoms": 2.55, "density_g_per_cm3": 10.97, "volume_Å3_per_atom": 15.03, "magnetic_order": "none", "dimensions_of_bonding": 3, "is_polar": true, "nearest_neighbours_Å": {"Pd–As": 2.56, "Mg–Pd": 2.64, "Pd–Pd": 2.7}, "neighbours": {"Mg": "10 Pd at 2.64 to 2.90 Å and 2 As at 2.87 Å", "Pd1, Pd2 and Pd6": "12 Pd at 2.70 to 2.91 Å [anticuboctahedron]", "Pd3": "11 Pd at 2.72 to 2.86 Å and 1 Mg at 2.90 Å [cuboctahedron]", "Pd4": "11 Pd at 2.71 to 2.86 Å and 1 As at 3.14 Å", "Pd5": "2 As at 2.61 and 2.86 Å, 2 Mg at 2.68 and 2.79 Å and 8 Pd at 2.72 to 2.92 Å", "Pd7": "1 As at 2.56 Å, 1 Mg at 2.64 Å and 10 Pd at 2.72 to 2.95 Å", "As": "10 Pd at 2.56 to 3.14 Å and 2 Mg at 2.87 Å [AsPd₁₀Mg₂ anticuboctahedron]"}, "lowest_mixture_of_other_formulas": [{"formula": "MgPd7", "space_group": "Fm-3m", "share_of_atoms": 0.5, "formation_energy_eV_per_atom": -0.263, "structure_is_by_analogy": true}, {"formula": "Pd5As", "space_group": "C2/m", "share_of_atoms": 0.375, "formation_energy_eV_per_atom": -0.273, "structure_is_from": "the Materials Project"}, {"formula": "Pd", "share_of_atoms": 0.125}], "energy_above_that_mixture_meV_per_atom": 64}, "structure": {"cell": {"a": 9.021, "b": 5.723, "c": 9.317}, "sites": [["Mg", "2a", 0, 0, 0], ["Pd", "2b", 0.5, 0, 0.1149], ["Pd", "2b", 0.5, 0, 0.6203], ["Pd", "4c", 0.2521, 0, 0.8063], ["Pd", "4c", 0.2553, 0, 0.2974], ["Pd", "4d", 0, 0.2446, 0.2585], ["Pd", "4e", 0.5, 0.2481, 0.3697], ["Pd", "8f", 0.2375, 0.2425, 0.551], ["As", "2a", 0, 0, 0.5262]], "relaxed_in": "r²SCAN", "before_relaxation": {"source": "a calculated one from the Alexandria database", "space_group": "Amm2", "cell": {"a": 9.115, "b": 5.76, "c": 9.415}, "sites": [["Mg", "2a", 0, 0, 0], ["Pd", "2b", 0.5, 0, 0.1166], ["Pd", "2b", 0.5, 0, 0.6221], ["Pd", "4c", 0.2521, 0, 0.806], ["Pd", "4c", 0.2551, 0, 0.2977], ["Pd", "4d", 0, 0.2457, 0.2574], ["Pd", "4e", 0.5, 0.2478, 0.3715], ["Pd", "8f", 0.2376, 0.243, 0.5513], ["As", "2a", 0, 0, 0.5144]]}}, "notes_on_the_results": {"notes": ["DFT reaches this structure both by itself and after a learned potential has taken the relaxation's first steps. No distortion of lower symmetry was looked for, except any that an order of spins or orbitals brings, so the crystal may be unstable against one.", "No lower state came from starting with parallel or opposed spins. The first, coarse run had moments, which died in the relaxation."]}, "run_times": {"relaxation_and_ground_state": ["The learned potential PET-MAD, first guess at the structure, which DFT may not use (16 atoms): 11 s on 4 vCPUs (Intel Xeon).", "r²SCAN single point, 3 runs (16 atoms): from 37 s (144 k-points, light settings) to 84 s (48 k-points, spin-polarised) on 4 vCPUs (Intel Xeon), summing to 3.3 min.", "r²SCAN single point, 22 runs (16 atoms): from 22 s to 62 s (both of those: 144 k-points, spin-polarised, light settings) on 16 vCPUs, summing to 15 min.", "r²SCAN relaxation, 3 runs (16 atoms): from 15 s (75 k-points, 4 steps) to 2.1 min (180 k-points, spin-polarised, 6 steps) on 16 vCPUs (Intel Xeon), summing to 4.5 min.", "r²SCAN single point with band energies (16 atoms, 180 k-points, bands at 154 k-points): 54 s on 16 vCPUs (Intel Xeon).", "Together these used 5.6 vCPU-hours."]}}